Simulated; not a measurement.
{"formula": "TaW", "space_group": "P-1", "property": "electric field gradients and quadrupole couplings", "method": {"name": "r²SCAN", "program": "dft", "known_error": "In our tests on 74 crystals, 83 quadrupole couplings of various elements lay typically 10% from the measured ones, and within 25% four times in five, though small ones can be far off."}, "notes": ["The gradients are for atoms at rest. Vzz is the tensor's principal value of largest size. A coupling is the size of eQVzz/h, for the isotope's tabulated quadrupole moment Q (Stone, IAEA, INDC(NDS)-0833, 2021). A site's number counts its element's sites in the structure's order.", "Spin–orbit coupling is left out, which can move the gradients at and beside Ta and W. In our tests it moved some heavy elements' by next to nothing, and Bi's in Bi₂Se₃ by over half.", "We haven't compared a gradient at W1, W2, W3 and W4 with measurement, so the known error doesn't cover it."], "caution": "Some of these results are doubtful; see the notes after them.", "values": {"sites": {"Ta1": {"Vzz_1e21_V_per_m2": 4.63, "asymmetry": 0.75, "Vzz_axis": "towards a neighbouring Ta", "isotope": "181Ta", "quadrupole_coupling_size_MHz": 355, "highest_NQR_line_MHz": 71.5}, "Ta2": {"Vzz_1e21_V_per_m2": -5.15, "asymmetry": 0.57, "Vzz_axis": "at 73° to its shortest bond (to W)", "isotope": "181Ta", "quadrupole_coupling_size_MHz": 395, "highest_NQR_line_MHz": 81.8}, "Ta3": {"Vzz_1e21_V_per_m2": 3.55, "asymmetry": 0.72, "Vzz_axis": "at 90° to its shortest bond (to W)", "isotope": "181Ta", "quadrupole_coupling_size_MHz": 272, "highest_NQR_line_MHz": 55.2}, "Ta4": {"Vzz_1e21_V_per_m2": -6.23, "asymmetry": 0.93, "Vzz_axis": "at 48° to its shortest bond (to W)", "isotope": "181Ta", "quadrupole_coupling_size_MHz": 477, "highest_NQR_line_MHz": 92.8}, "W1": {"Vzz_1e21_V_per_m2": 5.65, "asymmetry": 0.44}, "W2": {"Vzz_1e21_V_per_m2": 2.42, "asymmetry": 0.86}, "W3": {"Vzz_1e21_V_per_m2": 4.31, "asymmetry": 0.39}, "W4": {"Vzz_1e21_V_per_m2": 2.32, "asymmetry": 0.46}}}, "structure": {"cell": {"a": 5.365, "b": 5.59, "c": 9.528, "alpha": 72.94, "beta": 87.27, "gamma": 80.07}, "sites": [["Ta", "2i", 0.1188, 0.3795, 0.3725], ["Ta", "2i", 0.1294, 0.126, 0.8758], ["Ta", "2i", 0.1341, 0.8767, 0.3715], ["Ta", "2i", 0.3748, 0.8738, 0.6312], ["W", "2i", 0.1233, 0.6239, 0.88], ["W", "2i", 0.3724, 0.129, 0.122], ["W", "2i", 0.3791, 0.3769, 0.6254], ["W", "2i", 0.3797, 0.6269, 0.122]], "relaxed_in": "r²SCAN", "starting_structure": "a calculated one from the Alexandria database"}, "ground_state": {"method": "r²SCAN", "program": "dft", "energy_above_hull_meV_per_atom": 37, "magnetic_order": "none"}, "notes_on_the_results": {"notes": ["At Ta1, a coarser mesh of k-points changes the gradient by 5%.", "At Ta2, a coarser mesh of k-points changes the gradient by 6%.", "At Ta3, a coarser mesh of k-points changes the gradient by 7%.", "By Löwdin's projections, Ta1's d orbitals hold 4.13 electrons, and dxy + dx²−y² − (dxz + dyz)/2 − dz² is −0.06, with z along the axis of Vzz; Ta2's d orbitals hold 4.12 electrons, and dxy + dx²−y² − (dxz + dyz)/2 − dz² is +0.02, with z along the axis of Vzz; Ta4's d orbitals hold 4.11 electrons, and dxy + dx²−y² − (dxz + dyz)/2 − dz² is 0.00, with z along the axis of Vzz. These counts move charge from anions to cations, so they compare only between sites with like neighbours, and to about 0.03 electron. A positive imbalance makes Vzz more positive, but uneven p orbitals, which aren't counted, often outweigh it.", "At W1, W2, W3 and W4, a coarser mesh of k-points may change the gradient by up to a quarter, or by 0.04 × 10²¹ V/m² where it is small.", "Where the asymmetry is near 1, Vzz's sign and axis say little.", "The remaining notes are on the crystal's structure and ground state.", "The crystal lies 37 meV per atom above another structure of this formula, one from OQMD in space group Imma."]}, "run_times": {"this_property": ["r²SCAN single point with electric field gradients, 2 runs (16 atoms): 23 s (384 k-points) and 81 s (792 k-points) on 16 vCPUs.", "r²SCAN single point (16 atoms, 384 k-points): 43 s on 16 vCPUs (AMD EPYC).", "Together these used 39 vCPU-minutes."]}}